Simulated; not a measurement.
{"formula": "AgHgVO4", "space_group": "C2", "property": "band gap", "method": {"name": "HSE06, without phonons or spin–orbit coupling, but for the values that name the coupling", "program": "dft", "known_error": "In our tests on 25 oxides of early transition metals to which it gave 2 to 4 eV, HSE06 missed the measured gap, mostly an edge of absorption, by 0.4 eV on average, and was usually too wide."}, "notes": ["HSE06's band edges were sought on its k-mesh, at points where the ground state's bands lie at or near their edges, and where its own levels pointed to a narrower gap. So a place that symmetry doesn't fix is usually taken from those bands, and is only rough.", "The change that spin–orbit coupling makes to the gap is from HSE06 made self-consistent with it.", "Coordinates of k are in the reciprocal axes of the conventional cell.", "The remaining notes are on the crystal's structure and ground state.", "A real form can lie above another if it is made at high pressure or temperature. DFT can also misrank two forms, as r²SCAN puts rutile above anatase, and hcp Co above bcc."], "caution": "The crystal's structure or ground state is in some doubt; see the notes after the results.", "structure": {"cell": {"a": 10.321, "b": 5.438, "c": 7.158, "beta": 98.43}, "sites": [["Ag", "4c", 0.1331, 0, 0.2173], ["Hg", "2a", 0, 0.5253, 0], ["Hg", "2b", 0, 0.4858, 0.5], ["V", "4c", 0.187, 0.9894, 0.7283], ["O", "4c", 0.1355, 0.1364, 0.5239], ["O", "4c", 0.117, 0.1157, 0.9029], ["O", "4c", 0.1379, 0.5419, 0.2328], ["O", "4c", 0.1434, 0.6827, 0.7146]], "relaxed_in": "r²SCAN", "starting_structure": "a measured one from the Crystallography Open Database"}, "values": {"band_gap_eV": 2.79, "gap_type": "indirect", "valence_top_at": "near k = (0.01, 0.51, −0.5)", "conduction_bottom_at": "Γ", "least_direct_gap_eV": 3.23, "least_direct_gap_at": "zone-boundary point k = (0.5, 0.5, −0.5)", "band_gap_with_spin_orbit_eV": 2.76, "least_direct_gap_with_spin_orbit_eV": 3.2}, "ground_state": {"method": "r²SCAN", "program": "dft", "energy_above_hull_meV_per_atom": 28, "band_gap_eV": 1.67, "band_gap_with_spin_orbit_eV": 1.63, "magnetic_order": "none"}, "notes_on_the_results": {"notes": ["The remaining notes are on the crystal's structure and ground state.", "The crystal lies 28 meV per atom above another structure of this formula, one from our own calculations in space group P-1."]}, "run_times": {"this_property": ["HSE06 single point with band energies, 2 runs (14 atoms): 18 s (18 k-points, bands at 2 k-points) and 44 s (50 k-points, bands at 6 k-points) on 16 vCPUs (AMD EPYC).", "HSE06+SOC single point with band energies (14 atoms, 18 k-points, bands at 2 k-points): 2.5 min on 16 vCPUs (AMD EPYC).", "Together these used 57 vCPU-minutes."]}}